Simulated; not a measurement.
{"formula": "Co4Al", "space_group": "I4/m", "property": "electric field gradients and quadrupole couplings", "method": {"name": "r²SCAN", "program": "dft", "known_error": "In our tests on 74 crystals, none a known magnet or with a U, 83 quadrupole couplings lay typically 10% from the measured ones, but small ones can be far off, and in four salts with nearly degenerate d orbitals Fe's Mössbauer splittings were mostly 1.6 to 3 times too large."}, "notes": ["The gradients are for atoms at rest. Vzz is the tensor's principal value of largest size. A coupling is the size of eQVzz/h, for the isotope's tabulated quadrupole moment Q (Stone, IAEA, INDC(NDS)-0833, 2021).", "The gradients are those of the magnetic state, whose order, uneven filling of the orbitals or slight distortion can give a site a gradient or an asymmetry that the structure's symmetry forbids. Where it makes a site's atoms differ, the largest is given. An NQR line leaves out the hyperfine field of that order, which would split it.", "The remaining notes are on the crystal's structure and ground state.", "r²SCAN puts the magnetic metals Cr, Fe and Co too low in energy beside many of their compounds, so one that has been made can seem unstable, most of all where that element is among its competing phases.", "r²SCAN can give a metal moments that are too large, or that the real one lacks, and can choose the wrong order."], "caution": "Some of these results are doubtful; see the notes after them.", "structure": {"cell": {"a": 5.594, "c": 3.628}, "sites": [["Co", "8h", 0.196, 0.4036, 0], ["Al", "2a", 0, 0, 0]], "relaxed_in": "r²SCAN", "starting_structure": "a calculated one from the Alexandria database"}, "values": {"sites": {"Co": {"Vzz_1e21_V_per_m2": 1.74, "asymmetry": 0.95, "isotope": "59Co", "quadrupole_coupling_size_MHz": 17.6, "highest_NQR_line_MHz": 3.41}, "Al": {"Vzz_1e21_V_per_m2": -0.02}}}, "ground_state": {"method": "r²SCAN", "program": "dft", "energy_above_hull_meV_per_atom": 91, "magnetic_order": "ferromagnetic"}, "notes_on_the_results": {"notes": ["By Löwdin's projections, Al's p orbital along the axis of Vzz holds 0.93 electrons, and the two across it 0.95 each on average. These counts move charge from anions to cations, so they compare only between sites with like neighbours, and to about 0.03 electron. In our tests an imbalance of under 0.2 electron followed the gradient poorly.", "At Co, a coarser mesh of k-points may change the gradient by up to a quarter, or by 0.04 × 10²¹ V/m² where it is small.", "At Al the asymmetry comes out as 0.00, with Vzz along c, and 27Al's coupling and highest NQR line as 0.085 and 0.026 MHz. Only Vzz is given as a value, and it shows only that the gradient is near zero, since in a metal so small a one may be mostly the k-mesh's noise.", "Where the asymmetry is near 1, Vzz's sign and axis say little."]}, "run_times": {"this_property": ["r²SCAN single point with electric field gradients, 2 runs (5 atoms, spin-polarised): 36 s (3,072 k-points) and 70 s (6,912 k-points) on 16 vCPUs (AMD EPYC).", "r²SCAN single point (5 atoms, 2,048 k-points, spin-polarised): 73 s on 4 vCPUs (AMD EPYC).", "Together these used 33 vCPU-minutes."]}}